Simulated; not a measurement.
{"formula": "CsAuCl2", "space_group": "R-3m", "property": "Mössbauer parameters", "of": {"nucleus": "197Au"}, "method": {"name": "r²SCAN+rVV10", "program": "dft", "known_error": "Those of linear gold(I) were 11 to 38% too small, and those of square-planar gold(III) up to 1.9 mm/s off, most of all where the measured one is near zero."}, "notes": ["Spin–orbit coupling is left out, which can move the gradients at and beside Au. In our tests it moved some heavy elements' by next to nothing, and Bi's in Bi₂Se₃ by over half.", "The remaining notes are on the crystal's structure and ground state.", "In our tests on compounds of Rh, Ir, Pd, Pt or Au with oxygen or a halogen, the gap in r²SCAN+rVV10 was typically 30 to 50% narrower than HSE06's, which may itself be too wide.", "With spin–orbit coupling a gap in r²SCAN+rVV10 is usually too narrow, so it needn't be nearer the real one than the gap without."], "values": {"sites": {"Au": {"isomer_shift_mm_per_s": null, "quadrupole_splitting_mm_per_s": -4.37, "Vzz_1e21_V_per_m2": -41.2, "asymmetry": 0, "Vzz_axis": "along c (towards a neighbouring Cl)"}}}, "structure": {"cell": {"a": 5.621, "c": 20.693}, "sites": [["Cs", "3a", 0, 0, 0], ["Au", "3b", 0, 0, 0.5], ["Cl", "6c", 0, 0, 0.3905]], "relaxed_in": "r²SCAN+rVV10", "starting_structure": "a calculated one from the Alexandria database"}, "ground_state": {"method": "r²SCAN+rVV10", "program": "dft", "energy_above_hull_meV_per_atom": 167, "magnetic_order": "none"}, "notes_on_the_results": {"notes": ["The parameters are for atoms at rest. Velocities are for the γ ray of 77.3 keV. The splitting has the sign of eQVzz, for the ground level's tabulated quadrupole moment Q of +547 mb (Stone, IAEA, INDC(NDS)-0833, 2021).", "At Au the isomer shift comes out as +0.97 mm/s.", "By Löwdin's projections in the DFT code, Au's d orbitals hold 9.68 electrons, and dxy + dx²−y² − (dxz + dyz)/2 − dz² is +0.29, with z along the axis of Vzz. These counts move charge from anions to cations, so they compare only between sites with like neighbours, and to about 0.03 electron. A positive imbalance makes Vzz more positive, but uneven p orbitals, which aren't counted, often outweigh it.", "The isomer shift is against a source in Pt, from the density at the nucleus by a straight line that is fitted to the measured shifts of 12 sites. It misses those by nearly a fifth of their range, so the shift isn't given as a value."]}, "run_times": {"this_property": ["r²SCAN+rVV10 single point with electric field gradients (4 atoms, 245 k-points): 28 s on 4 vCPUs (Intel Xeon).", "r²SCAN+rVV10 single point (4 atoms, 245 k-points): 15 s on 4 vCPUs (Intel Xeon).", "Together these used 2.9 vCPU-minutes."]}}